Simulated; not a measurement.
{"formula": "Ba2NiPt6P", "space_group": "R-3m", "property": "Bader charges", "method": {"name": "r²SCAN, with Bader's analysis of the density", "program": "our DFT code", "known_error": "In our tests on over 100 crystals, our DFT code's and VASP's mean charges of an element differed by 0.01 e in the median, and by about 0.3 e at most, in perchlorates, where our DFT code's match a calculation with all the electrons."}, "notes": ["A Bader charge is not an oxidation state: in a salt it's usually smaller, and in an alloy it also counts how the atoms share the space.", "Our own script averages the atoms' charges, and gives any maximum of the density on a bond between two like atoms of a non-metal or metalloid to those atoms.", "Electrons between the atoms, as in an electride, count as an atom's unless the density has a maximum there.", "The values leave out spin–orbit coupling.", "The remaining notes are on the crystal's structure and ground state.", "r²SCAN can give a metal moments that are too large, or that the real one lacks, and can choose the wrong order."], "values": {"mean_charges_e": {"Ba": 1.38, "Ni": 0.26, "Pt": -0.52, "P": 0.1}, "mean_basin_volumes_Å3": {"Ba": 24.9, "Ni": 13.4, "Pt": 21.8, "P": 13.0}}, "structure": {"cell": {"a": 6.467, "c": 17.145}, "sites": [["Ba", "6c", 0, 0, 0.2933], ["Ni", "3a", 0, 0, 0], ["Pt", "18h", 0.1367, 0.8633, 0.1181], ["P", "3b", 0, 0, 0.5]], "relaxed_in": "r²SCAN", "starting_structure": "a calculated one from the Alexandria database"}, "ground_state": {"method": "r²SCAN", "program": "our DFT code", "energy_above_hull_meV_per_atom": 51, "magnetic_order": "ferromagnetic"}, "run_times": {"this_property": ["Our DFT code, r²SCAN single point with Bader charges (10 atoms, 8×8×8 k-mesh, spin-polarised): 59 s on 16 vCPUs (AMD EPYC)."]}}